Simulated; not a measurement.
{"formula": "La6RuAu2O", "space_group": "P2_1/c", "property": "plasma frequency and Fermi velocity", "method": {"name": "r²SCAN", "program": "The DFT code and BoltzTraP2 26.3.1", "known_error": "In our tests on 28 metals, its plasma frequencies missed the measured ones by 13% in the median and were mostly too high, most of all in the magnets Fe and FeSn, at 1.7 and 2.6 times the measured."}, "notes": ["BoltzTraP2 interpolated the bands from 2061 irreducible k-points. The sums over the Fermi surface are at 300 K, without spin–orbit coupling. The plasma frequency is Drude's, unscreened. All electrons are taken to have one mean free path λ, which isn't calculated. Correlations that make electrons heavier are left out."], "values": {"plasma_frequency_eV": 1.63, "rms_fermi_velocity_1e5_m_per_s": 1.97, "resistivity_times_mean_free_path_1e-16_ohm_m2": 39.5, "lowest_plasma_frequency_eV": 1.38, "highest_plasma_frequency_eV": 1.81, "resistivity_times_mean_free_path_along_best_axis_1e-16_ohm_m2": 33.5, "resistivity_times_mean_free_path_along_worst_axis_1e-16_ohm_m2": 52.3}, "structure": {"cell": {"a": 6.982, "b": 7.571, "c": 12.487, "beta": 122.59}, "sites": [["La", "4e", 0.1327, 0.0275, 0.257], ["La", "4e", 0.2523, 0.683, 0.0612], ["La", "4e", 0.3781, 0.2019, 0.056], ["Ru", "2a", 0, 0, 0], ["Au", "4e", 0.3109, 0.0944, 0.7629], ["O", "2d", 0.5, 0, 0.5]], "relaxed_in": "r²SCAN", "starting_structure": "a calculated one from the Alexandria database"}, "ground_state": {"method": "r²SCAN", "program": "dft", "energy_above_hull_meV_per_atom": 76, "magnetic_order": "none"}, "notes_on_the_results": {"notes": ["The plasma frequency is 1.81 eV at 26° from the normal to the bc plane, 1.68 along b and 1.38 at 6° from [10−1], with a root mean square of 1.63. On their own k-mesh, these sums have 0.73 states per eV and atom at the Fermi level.", "The resistivity times λ is 33.5 × 10⁻¹⁶ Ω m² at 27° from the normal to the bc plane, 37.0 along b and 52.3 at 7° from [10−1], with a harmonic mean of 39.5."]}, "run_times": {"this_property": ["r²SCAN single point with band energies, 11 runs (20 atoms, 90 k-points): from 50 s (bands at 45 k-points) to 3.1 min (bands at 767 k-points) on 16 vCPUs (Intel Xeon), summing to 20 min.", "BoltzTraP2, band interpolation and Boltzmann transport, 5 runs (20 atoms, 12 bands): from 3 s (45 irreducible k-points) to 19 s (2,061 irreducible k-points) on 4 vCPUs (AMD EPYC), summing to 33 s.", "Together these used 5.5 vCPU-hours."]}}